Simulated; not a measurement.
{"formula": "Fe2O3", "space_group": "R-3c", "property": "relaxed structure and ground state", "method": {"name": "r²SCAN+D3", "program": "dft", "in_general": "The crystal is relaxed with density functional theory in a plane-wave PAW code, using r²SCAN+D3, with spin. That is r²SCAN, a meta-GGA functional, with the D3(BJ) correction for dispersion forces. DFT starts from a learned potential's guess (PET-MAD or PET-OMat) where that lies near the starting structure, and from the starting structure too where the guess goes far. A few collinear magnetic orders are tried wherever a moment survives, and the relaxation keeps the starting symmetry unless such an order lowers it. All this is at 0 K, for perfectly ordered crystals, without zero-point energy, spin–orbit coupling or a Hubbard U. D3 adds an attraction between pairs of atoms, whose strength goes by their elements and their numbers of neighbours. It is used with Becke–Johnson damping and without its three-body term. D4 has one, but its pair terms differ too, since they depend on charges and have other fitted numbers. In the binding between layers, chains or molecules, that difference outweighed the triples in about half of 38 crystals that we compared. For some elements the pairs' strength can change abruptly with the number of neighbours, which put steps of up to 75 meV per atom in the energies of their measured crystals as we scaled the cells. Such steps turned up with Cr, Mn, Fe, Co, Ni, Ge, Mo, Tc, Ru, Pd, In, Sn, W, Re, Tl and Pb, though seldom with some of them."}, "notes": ["The dispersion term of r²SCAN+D3 can change abruptly with an atom's number of neighbours. As we scaled measured crystals' cells, this put steps of up to 43 meV per atom in the energies of some with Fe. We didn't check this crystal or its elements' references for such a step. One could make its cell and energy wrong."], "values": {"volume_Å3_per_atom": 9.9, "density_g_per_cm3": 5.36, "formation_energy_eV_per_atom": -1.702, "band_gap_eV": 1.51, "least_direct_gap_eV": 1.52, "magnetic_order": "antiferromagnetic", "net_spin_moment_μB_per_formula_unit": 0.0, "largest_atomic_spin_moment_μB": 3.69}, "structure": {"cell": {"a": 4.999, "c": 13.725}, "sites": [["Fe", "12c", 0, 0, 0.1443], ["O", "18e", 0.3075, 0, 0.25]], "relaxed_in": "r²SCAN+D3", "starting_structure": "a measured one from the Crystallography Open Database", "before_relaxation": {"space_group": "R-3c", "cell": {"a": 5.036, "c": 13.747}, "sites": [["Fe", "12c", 0, 0, 0.1448], ["O", "18e", 0.3061, 0, 0.25]]}}, "measured": ["Measured at an unlisted temperature: a = 5.036 Å and c = 13.747 Å (Maslen et al., Acta Crystallographica B, 1994; COD 2101167). The relaxed volume is 1.6% smaller. In the measured cell, the relaxed fractional coordinates put every atom within 0.01 Å of its measured place."], "notes_on_the_results": {"notes": ["Relaxed Fe₂O₃: space group R-3c, 10 atoms in the primitive cell, 9.90 Å³ per atom, 5.36 g/cm³", "Neighbours: Fe has 6 O (3 at 1.93 and 3 at 2.11 Å) [FeO₆ octahedron, angles 78 to 103°]. O has 4 Fe (2 at 1.93 and 2 at 2.11 Å). The shortest Fe–Fe distance is 2.90 Å.", "Formation energy: −1.702 eV per atom, from ferromagnetic bcc Fe (space group Im-3m) and O₂ molecules.", "Magnetism: antiferromagnetic, with no net moment. Spins are opposed in all of the Fe–Fe pairs at 2.90 Å and in none at 2.95 Å. The moments within atomic spheres, whose radii are about 0.4 of each atom's shortest bond and so grow with it, are Fe ±3.69 μB.", "This is the lowest state found from 13 collinear starts. On the structure relaxed from parallel spins, rougher runs with fewer k-points give the states these energies in meV per Fe, by the share of Fe–Fe pairs that are opposed: this order (all at 2.89 Å, none at 3.00 Å and all at 3.73 Å), −376; none at 2.89 Å, half at 3.00 Å and half at 3.73 Å, −281; none at 2.89 Å, 2/3 at 3.00 Å and 2/3 at 3.73 Å, −260; none at 2.89 Å, all at 3.00 Å and all at 3.73 Å, −230; parallel, 0. With each relaxed and with the full k-points, this state lies 405 meV per Fe below parallel spins. The list leaves out further states, from −213 up.", "Band gap (r²SCAN+D3): 1.51 eV, indirect, from a point near k = (0.15, 0.42, 0.11) to a point near k = (0.29, 0.29, 0.67). The least direct gap is 1.52 eV, at a point near k = (0.15, 0.42, 0.11). Here k is in the reciprocal axes of the conventional cell."]}, "run_times": {"this_calculation": ["r²SCAN+D3 single point, 17 runs: from 4 s (10 atoms, 108 k-points, spin-polarised) to 24 s (10 atoms, 8×8×8 k-mesh, spin-polarised) on 4 vCPUs (Intel Xeon), summing to 2.6 min.", "r²SCAN+D3 single point (10 atoms, 432 k-points, spin-polarised): 6 s on 16 vCPUs (Intel Xeon).", "r²SCAN+D3 relaxation, 2 runs (10 atoms, spin-polarised): 7 s (6×6×6 k-mesh, 6 steps) and 8 s (108 k-points, 7 steps) on 16 vCPUs (Intel Xeon).", "r²SCAN+D3 single point with band energies, 3 runs (10 atoms, 432 k-points, spin-polarised): from 6 s (bands at 38 k-points) to 13 s (bands at 115 k-points) on 16 vCPUs, summing to 27 s.", "s-dftd3, D3 dispersion energies at several volumes (10 atoms): 1 s on 4 vCPUs (AMD EPYC).", "Together these used 23 vCPU-minutes."]}}